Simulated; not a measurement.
{"formula": "CsLaNb2O7", "space_group": "P4/mmm", "property": "spin–orbit splittings at the band edges", "method": {"name": "r²SCAN with spin–orbit coupling", "program": "dft", "known_error": "In our tests on 11 semiconductors with no atom heavier than tellurium, r²SCAN's split-off energies were typically 5% under the measured ones (in Carrier and Wei, arXiv:cond-mat/0403409), while its gaps are usually too narrow, and its spin splittings have had only one test against measurement (Sakano et al., arXiv:1205.3005)."}, "notes": ["The bands, and so the gap, were made self-consistent with spin–orbit coupling, with no atom moved.", "The crystal has an inversion, which with time reversal keeps every level twofold, so no band's spins are split.", "The remaining notes are on the crystal's structure and ground state.", "The gap in r²SCAN is typically 20 to 30% too narrow, by our tests."], "structure": {"cell": {"a": 3.901, "c": 11.359}, "sites": [["Cs", "1a", 0, 0, 0], ["La", "1b", 0, 0, 0.5], ["Nb", "2h", 0.5, 0.5, 0.3002], ["O", "1d", 0.5, 0.5, 0.5], ["O", "2h", 0.5, 0.5, 0.1441], ["O", "4i", 0, 0.5, 0.3372]], "relaxed_in": "r²SCAN", "starting_structure": "a measured one from the Crystallography Open Database"}, "values": {"r²SCAN_gap_without_the_coupling_eV": 2.08, "r²SCAN_gap_with_the_coupling_eV": 2.08, "valence_top_at": "M", "conduction_bottom_at": "Γ", "valence_spin_splitting_meV": 0, "valence_spin_splitting_coefficient_α_eV_Å": 0, "conduction_spin_splitting_meV": 0, "conduction_spin_splitting_coefficient_α_eV_Å": 0}, "ground_state": {"method": "r²SCAN", "program": "dft", "energy_above_hull_meV_per_atom": 10, "magnetic_order": "none"}, "notes_on_the_results": {"notes": ["Without the coupling, neither edge is a threefold level that lies clear of the other bands, so no split-off energy is given."]}, "run_times": {"this_property": ["r²SCAN+SOC single point with band energies (11 atoms, 50 k-points, with a search for the band edges): 70 s on 16 vCPUs (AMD EPYC)."]}}